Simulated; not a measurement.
{"formula": "ZrS", "space_group": "I4_1md", "property": "band gap", "method": {"name": "HSE06, without phonons or spin–orbit coupling, but for the values that name the coupling", "program": "dft"}, "notes": ["HSE06's band edges were sought on its k-mesh, at points where the ground state's bands lie at or near their edges, and where its own levels pointed to a narrower gap. So a place that symmetry doesn't fix is usually taken from those bands, and is only rough.", "The change that spin–orbit coupling makes to the gap is from HSE06 made self-consistent with it.", "In our tests on 16 gaps under 4 eV, HSE06 with the coupling was 0.2 eV narrower than measured on average, and it can be 1 eV narrower in an ionic crystal.", "Coordinates of k are in the reciprocal axes of the conventional cell."], "structure": {"cell": {"a": 3.445, "c": 12.059}, "sites": [["Zr", "4a", 0, 0, 0], ["S", "4a", 0, 0, 0.4165]], "relaxed_in": "r²SCAN", "starting_structure": "a calculated one from the Alexandria database"}, "values": {"band_gap_eV": 0.34, "gap_type": "indirect", "valence_top_at": "near k = (0.31, 0, 1)", "conduction_bottom_at": "near k = (0.24, 0.24, 0)", "least_direct_gap_eV": 0.45, "least_direct_gap_at": "near k = (0.31, 0, 1)", "band_gap_with_spin_orbit_eV": 0.29, "least_direct_gap_with_spin_orbit_eV": 0.38}, "measured": ["Measured on ZrS (NaCl type, Fm-3m): band gap 0 eV (a metal, no gap)."], "ground_state": {"method": "r²SCAN", "program": "dft", "energy_above_hull_meV_per_atom": 16, "band_gap_eV": 0.17, "magnetic_order": "none"}, "notes_on_the_results": {"notes": ["The remaining notes are on the crystal's structure and ground state.", "The crystal lies 16 meV per atom above another structure of this formula, one built by analogy with a form of HfS, in space group P-6m2."], "on_the_method": {"known_error": "In our tests on 27 semiconductors to which it gave under 1 eV, HSE06 missed the measured gap by 0.2 eV on average."}}, "run_times": {"this_property": ["HSE06 single point with band energies, 3 runs (4 atoms, 243 k-points): from 16 s (bands at 7 k-points) to 22 s (bands at 10 k-points) on 16 vCPUs (AMD EPYC), summing to 58 s.", "r²SCAN+SOC single point with band energies (4 atoms, 147 k-points, with a search for the band edges over many further k-points): 29 s on 4 vCPUs (AMD EPYC).", "HSE06+SOC single point with band energies, 3 runs (4 atoms, 243 k-points): from 1.7 min (bands at 11 k-points) to 2.6 min (bands at 10 k-points) on 16 vCPUs (AMD EPYC), summing to 6.0 min.", "Together these used 1.9 vCPU-hours."]}}